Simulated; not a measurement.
{"formula": "VCl2", "space_group": "P-3m1", "property": "one free layer's structure and bands, and the energy to peel it off the crystal", "method": {"name": "r²SCAN+U+rVV10 (U = 1 eV on V), with HSE06 for the gap that is marked so", "program": "dft", "known_error": "Layers with moments or a Hubbard U are all but untested against measurement, and in our tests of r²SCAN+rVV10 on others its exfoliation energies lay within the wide scatter of measurements for three crystals and 35% under the one measurement for a fourth, the gaps of 11 monolayers were on average a fifth narrower than tunnelling spectra give on a substrate (which itself narrows them), and the ionisation energies of three dichalcogenides were within 0.15 eV of the usual values on a substrate, so that with the narrow gaps their affinities came out 0.4 to 0.6 eV too large, while wide-gap BN's ionisation energy was 1.5 eV too small. Those tests were all without HSE06."}, "notes": ["The gap is called direct or indirect in the zone of the layer's magnetic cell.", "X lies along the layer's a, and Y along its b.", "Here k is in the reciprocal vectors of the layer's cell.", "The layer's gap and levels depend on the Hubbard U, and on the program: in our tests on three such layers, two programs' gaps differed by 0.03 to 0.5 eV.", "The layer's values leave out spin–orbit coupling.", "The free layer keeps the order of spins that it has within the crystal, and no other was tried.", "The crystal's spins or orbitals distort it. The bulk structure given here averages that out, but the layer keeps it, and its strain and contacts are counted from the distorted crystal.", "The shortest contact between the crystal's layers is Cl–Cl.", "The layer was relaxed with about 14 Å of vacuum between its images, keeping its symmetry, and wasn't tested for distortions or unstable vibrations. Its cell is converged to about 0.3% by its stress, with any steps made between relaxations in fixed cells.", "The space group and the ground state are the bulk crystal's, as are the sizes of the errors in the later notes, though their warnings about the method hold for the layer too.", "The remaining notes are on the crystal's structure and ground state.", "In our tests on five chlorides and bromides, the gap in r²SCAN with a U was up to 1.5 eV too narrow.", "r²SCAN+U+rVV10 can choose the wrong magnetic order, or give one to a crystal that really has none."], "caution": "Some of these results are doubtful; see the notes after them.", "values": {"exfoliation_energy_meV_per_Å2": 13.5, "exfoliation_energy_meV_per_atom": 50, "layer_band_gap_eV": 3.3, "layer_gap_is_direct": null, "layer_least_direct_gap_eV": 3.31, "layer_least_direct_gap_at": "a point near k = (0.21, 0.5)", "layer_band_gap_hse06_eV": 4.37, "layer_ionisation_energy_eV": 6.01, "layer_electron_affinity_eV": 2.71, "layer_magnetic_order": "antiferromagnetic", "layer_thickness_between_outermost_nuclei_Å": 2.79, "layer_strain_when_freed_percent": 0.0, "layer_spacing_in_the_crystal_Å": 5.8, "shortest_contact_between_layers_Å": 3.64}, "structure": {"free_layer": {"layer_group_in_its_standard_setting": "p2/b11", "cell": {"a": 6.244, "b": 7.129, "gamma": 90.0}, "columns": ["element", "x", "y", "height_Å", "moment_within_its_sphere_μB"], "atoms": [["V", 0.25, 0.3802, 0.0, 2.48], ["V", 0.25, 0.8802, 0.0, -2.48], ["V", 0.75, 0.1198, 0.0, 2.48], ["V", 0.75, 0.6198, 0.0, -2.48], ["Cl", 0.0816, 0.1292, -1.393, 0.0], ["Cl", 0.0816, 0.6292, -1.393, 0.0], ["Cl", 0.5816, 0.3708, -1.393, 0.0], ["Cl", 0.5816, 0.8708, -1.393, 0.0], ["Cl", 0.4184, 0.1292, 1.393, 0.0], ["Cl", 0.4184, 0.6292, 1.393, 0.0], ["Cl", 0.9184, 0.3708, 1.393, 0.0], ["Cl", 0.9184, 0.8708, 1.393, 0.0]], "relaxed_in": "r²SCAN+U+rVV10 (U = 1 eV on V)"}, "bulk_crystal": {"cell": {"a": 3.585, "c": 5.802}, "sites": [["V", "1a", 0, 0, 0], ["Cl", "2d", "1/3", "2/3", 0.2395]], "relaxed_in": "r²SCAN+U+rVV10 (U = 1 eV on V)", "starting_structure": "a calculated one from the Materials Project"}}, "ground_state": {"method": "r²SCAN+U+rVV10", "program": "dft", "energy_above_hull_meV_per_atom": 0, "magnetic_order": "antiferromagnetic"}, "notes_on_the_results": {"notes": ["The layer's gap comes out indirect, with its valence top at a point near k = (0.25, 0.5) and its conduction bottom at a point 0.6 of the way from Γ to X, but by under 0.1 eV, too little for the method to settle.", "In HSE06, by the DFT code, at the same positions and without spin–orbit coupling, the layer's gap is 4.37 eV. The crystal's gap in HSE06 is 4.33 eV.", "The cell given is the layer's magnetic one, with 2 times the area of its chemical cell.", "The remaining notes are on the crystal's structure and ground state.", "A non-collinear magnetic order, of which none was calculated, is likely to be lower.", "In its magnetic order, a distortion strains the crystal by up to 0.7% and shifts atoms by up to 0.03 Å, which is averaged out in the structure that is given."]}, "run_times": {"this_property": ["r²SCAN+U+rVV10 single point, 7 runs (12 atoms, 80 k-points, spin-polarised): 5 to 12 s each on 16 vCPUs (AMD EPYC), summing to 58 s.", "r²SCAN+U+rVV10 single point, 2 runs (12 atoms, 16 k-points, spin-polarised, cell with vacuum): 18 to 19 s each on 4 vCPUs (AMD EPYC).", "r²SCAN+U+rVV10 relaxation in a fixed cell, 3 runs (12 atoms, 16 k-points, spin-polarised, cell with vacuum, 3 steps): 11 to 13 s each on 16 vCPUs (AMD EPYC), summing to 36 s.", "r²SCAN+U+rVV10 single point with band energies, 2 runs (12 atoms, 16 k-points, spin-polarised, cell with vacuum): 21 s (bands at 58 k-points) and 22 s (bands at 44 k-points) on 16 vCPUs (AMD EPYC).", "HSE06 single point with band energies (12 atoms, 8 k-points, bands at 5 k-points, spin-polarised, cell with vacuum): 25 s on 32 vCPUs (AMD EPYC).", "HSE06 single point with band energies (12 atoms, 3×3×3 k-mesh, bands at 6 k-points, spin-polarised): 28 s on 16 vCPUs (AMD EPYC).", "Together these used 60 vCPU-minutes."]}}